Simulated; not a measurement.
{"formula": "Pd3P2Se6S2", "space_group": "P-3m1", "property": "large polarons", "method": {"name": "r²SCAN+rVV10, by Fröhlich's model and Feynman's solution of it, from the band masses, the Born charges and the vibrations at Γ, with the response to a field in r²SCAN", "program": "dft", "known_error": "In our tests on six simple semiconductors and halides, the electrons' coupling lay within 20% of the value that follows from measurements in five (listed by Devreese, arXiv:cond-mat/0004497) and was half of it in CuCl (whose measured phonon we took from memory), and holes, edges of d or f bands and compounds of Pb, Bi or Po weren't tested."}, "notes": ["Spin–orbit coupling is left out. Where an edge is made of the levels of Se, other than s levels, it can change that carrier's mass severalfold, and the other values change with the mass.", "Masses are in electron masses, at the polar phonons' energy from each band edge, and α is the Fröhlich coupling. The model leaves out short-range forces, which can trap a carrier whatever its α.", "Here k is in the reciprocal vectors of the cell that is given.", "The remaining notes are on the crystal's structure and ground state.", "The gap in r²SCAN+rVV10 is typically 20 to 30% too narrow, by our tests."], "caution": "Some of these results are doubtful; see the notes after them.", "values": {"electron_frohlich_coupling": 0.173, "electron_polaron_binding_meV": 6.6, "electron_polaron_mass_m_e": 0.44, "hole_frohlich_coupling": 0.324, "hole_polaron_binding_meV": 12, "hole_polaron_mass_m_e": 1.9, "mean_longitudinal_polar_phonon_meV": 36}, "structure": {"cell": {"a": 7.149, "c": 7.353}, "sites": [["Pd", "3e", 0.5, 0, 0], ["P", "2d", "1/3", "2/3", 0.35], ["Se", "6i", 0.175, 0.825, 0.1923], ["S", "2d", "1/3", "2/3", 0.6109]], "relaxed_in": "r²SCAN+rVV10", "starting_structure": "a calculated one, made by putting other elements into a structure from the Materials Project or the Crystallography Open Database and relaxing it with the learned potential PET-OMat"}, "ground_state": {"method": "r²SCAN+rVV10", "program": "dft", "energy_above_hull_meV_per_atom": 13, "magnetic_order": "none"}, "notes_on_the_results": {"notes": ["ε∞ is 7.32 and ε₀ is 8.03, and 1/ε∞ − 1/ε₀, as a mean over directions, is 0.0120. The longitudinal polar modes that screen most lie between 20 and 90 meV. One mean stands for them only roughly.", "Electrons, at a point near k = (0, 0, 0.31): the conductivity mass is 0.42, and α uses ⟨√m⟩² = 0.45. Summed over the polar modes, α is 0.17, and with a mean phonon of 38 meV the length √(ħ/2mω) is 14.9 Å. The polaron is bound by 6.6 meV, and its mass is 0.44. By direction and band, the masses run from about 0.33 to 1.1 or more, so one mass stands for them only roughly. At A the conduction bands are within 0.05 eV of this edge, which a parabola with that conductivity mass wouldn't be, so the electrons' values are rough.", "Holes, at A: the conductivity mass is 1.8, and α uses ⟨√m⟩² = 1.7, over 2 bands. Summed over the polar modes, α is 0.32, and with a mean phonon of 36 meV the length √(ħ/2mω) is 7.8 Å. The polaron is bound by 11.7 meV, and its mass is 1.9. By direction and band, the masses run from about 0.90 to 4.2 or more, so one mass stands for them only roughly. Another valley at L, 0.07 eV further from the gap, is left out.", "With so narrow a calculated gap, ε∞ and a light band's mass can be far off, and the polarons' values with them."]}, "run_times": {"this_property": ["r²SCAN+rVV10 finite-difference Γ-point phonons with their ground state (13 atoms, 5×5×5 k-mesh): 2.1 min on 16 vCPUs (Intel Xeon).", "r²SCAN DFPT permittivity and Born charges with their ground state (13 atoms, 5×5×5 k-mesh, further k-points of its own for the field's response): 43 s on 16 vCPUs (AMD EPYC).", "r²SCAN+rVV10 single point with band energies (13 atoms, 36 k-points, bands at 70 k-points): 22 s on 4 vCPUs (Intel Xeon 6975P-C).", "r²SCAN+rVV10 single point with band energies (13 atoms, 36 k-points, bands at 9 k-points): 5 s on 16 vCPUs (Intel Xeon).", "r²SCAN+rVV10 single point with band energies (13 atoms, 36 k-points, bands at 56 k-points): 10 s on 16 vCPUs (AMD EPYC).", "r²SCAN+rVV10 single point with band energies, 3 runs (13 atoms, 36 k-points): from 12 s to 14 s (both of those: bands at 19 k-points) on 4 vCPUs (AMD EPYC), summing to 39 s.", "Together these used 53 vCPU-minutes."]}}